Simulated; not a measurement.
{"formula": "Sr2TaVO6", "space_group": "P2_1/c", "property": "magnetic ordering temperature, exchange couplings and magnons", "method": {"name": "r²SCAN+U (U = 1 eV on V) fit to collinear orders' energies, with a classical Monte Carlo", "program": "The DFT code and UppASD 6.0.2", "known_error": "On oxides and fluorides with a U it was mostly too low, and came within a quarter of the measured ordering temperature for 7 of 9 in our first test but only 1 of 11 in a second, where it gave 0.1 to 2 times the measured one, and it was far too high for a ferromagnetic iodide."}, "notes": ["These values belong to the calculated collinear order, which may well not be the real one, and another order would have others.", "The couplings are from the energies of collinear orders, with the relaxed crystal held. 17 runs were made, in cells of up to 40 atoms. The k-meshes have 16 to 36 points. The order's distortion, which is averaged out of the structure, is left out of these runs too. It lowers the calculated order, so the model can understate that order's stability and its ordering temperature.", "The model leaves out anisotropy, which can hold a collinear order against a small gain.", "The Curie–Weiss temperature is much rougher than an ordering temperature, and can have the wrong sign where couplings compete.", "A coupling's neighbours are the number of such pairs that an atom of its first site has, on average.", "With the same couplings, quantum spins S would have mean-field and Curie–Weiss temperatures (S + 1)/S times as large as these classical ones.", "With a U the couplings and magnons may still be too strong. Classical spins order too low, which can hide that in the temperature.", "The values leave out spin–orbit coupling.", "The remaining notes are on the crystal's structure and ground state.", "The crystal's structure is within 0.1 Å of space group C2/m.", "In our tests on oxides, the gap in r²SCAN with a U missed measured ones by 0.5 eV on average, and was about as often too wide as too narrow.", "r²SCAN+U can choose the wrong magnetic order, or give one to a crystal that really has none."], "caution": "Some of these results are doubtful; see the notes after them.", "values": {"neel_temperature_K": null, "mean_field_temperature_K": null, "curie_weiss_temperature_K": -34, "model_keeps_the_order": false, "magnon_bandwidth_meV": null, "mean_spins_with_what_they_induce_μB": {"V": 2.0}, "chief_couplings": [{"pair": "V–V", "distance_Å": 5.59, "neighbours": 4, "spins": "half opposed", "J_meV": 1.78}, {"pair": "V–V", "distance_Å": 5.59, "neighbours": 4, "spins": "half opposed", "J_meV": 1.75}, {"pair": "V–V", "distance_Å": 5.62, "neighbours": 2, "spins": "opposed", "J_meV": -4.44}, {"pair": "V–V", "distance_Å": 5.64, "neighbours": 2, "spins": "opposed", "J_meV": -4.1}, {"pair": "V–V", "distance_Å": 7.86, "neighbours": 2, "spins": "parallel", "J_meV": -1.33}, {"pair": "V–V", "distance_Å": 7.97, "neighbours": 2, "spins": "parallel", "J_meV": -1.53}]}, "structure": {"cell": {"a": 5.644, "b": 5.622, "c": 9.671, "beta": 125.68}, "sites": [["Sr", "4e", 0.2485, 0.0012, 0.7503], ["Ta", "2a", 0, 0, 0], ["V", "2d", 0.5, 0, 0.5], ["O", "4e", 0.2201, 0.2531, 0.4769], ["O", "4e", 0.2293, 0.7488, 0.4781], ["O", "4e", 0.2937, 0.0007, 0.2504]], "relaxed_in": "r²SCAN+U (U = 1 eV on V)", "starting_structure": "a calculated one from the Alexandria database"}, "ground_state": {"method": "r²SCAN+U", "program": "dft", "energy_above_hull_meV_per_atom": 0, "magnetic_order": "antiferromagnetic"}, "notes_on_the_results": {"notes": ["They are fitted to E = −Σ J e·e over pairs of unit vectors, so a positive J favours parallel spins. There are 6 couplings, out to 8.0 Å, which take in those of longer bonds. The fit has no separate term for one bond within that reach, at 7.97 Å, so its coupling is either missing or taken in by others. The fit misses the energies by 0.58 meV per spin, where those energies span 27 meV per spin. So large a misfit could hide weak couplings that matter, so the results are rough. One of the orders lies 3.3 meV per spin below the calculated order.", "All of one atom's couplings add up to: V +11.4 meV. In such a sum each counts as positive where it favours this order. In the model, parallel spins lie 10 meV per spin above this order, with the structure held.", "Cooled in UppASD, the model ends in a spiral or canted state, 2.7 meV per spin below this order. That gain is 31.9% of the cooled state's energy. In that state the V–V pairs at 5.59 Å that are opposed in this order have a mean cosine of 0.00, and the V–V pairs at 5.59 Å that are parallel in this order have a mean cosine of 0.00.", "In a classical Monte Carlo (UppASD) the cooled state orders at 38 K, against 65 K in mean field. Since that state isn't the collinear order that was calculated, neither of its temperatures is given as a value. In one direction its order has next to no stiffness, since its layers or chains are hardly coupled or since couplings cancel, and a lone layer or chain of such spins never quite orders. So the Monte Carlo's figure is only an estimate: the temperature at which the order spreads across the finite sample that was simulated, or across one of its layers. Whether and where the real crystal orders would depend on its anisotropy and on quantum fluctuations, which are left out.", "The remaining notes are on the crystal's structure and ground state.", "In its magnetic order, a distortion strains the crystal by up to 0.3% and shifts atoms by up to 0.07 Å, which is averaged out in the structure that is given."]}, "run_times": {"this_property": ["r²SCAN+U single point, 16 runs (spin-polarised): from 12 s (20 atoms, 36 k-points) to 46 s (40 atoms, 18 k-points) on 16 vCPUs (AMD EPYC), summing to 8.1 min.", "r²SCAN+U single point (20 atoms, 36 k-points, spin-polarised): 35 s on 4 vCPUs (AMD EPYC).", "UppASD, classical Heisenberg Monte Carlo temperature scan with the model's ground state (4 spins and 32 couplings per cell, supercells of some thousands of spins): 41 s on 16 vCPUs (AMD EPYC).", "Together these used 2.4 vCPU-hours."]}}